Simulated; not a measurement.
{"formula": "Cs4RbKAs2", "space_group": "P-6m2", "property": "Bader charges", "method": {"name": "r²SCAN+rVV10, with Bader's analysis of the density", "program": "our DFT code", "known_error": "In our tests on over 100 crystals, our DFT code's and VASP's mean charges of an element differed by 0.01 e in the median, and by about 0.3 e at most, in perchlorates, where our DFT code's match a calculation with all the electrons."}, "notes": ["A Bader charge is not an oxidation state: in a salt it's usually smaller, and in an alloy it also counts how the atoms share the space.", "Our own script averages the atoms' charges, and gives any maximum of the density on a bond between two like atoms of a non-metal or metalloid to those atoms."], "caution": "The crystal's structure or ground state is in some doubt; see the notes after the results.", "structure": {"cell": {"a": 5.971, "c": 11.353}, "sites": [["Cs", "2g", 0, 0, 0.3334], ["Cs", "2h", "1/3", "2/3", 0.1664], ["Rb", "1e", "2/3", "1/3", 0], ["K", "1f", "2/3", "1/3", 0.5], ["As", "1a", 0, 0, 0], ["As", "1d", "1/3", "2/3", 0.5]], "relaxed_in": "r²SCAN+rVV10", "starting_structure": "a calculated one from the Open Quantum Materials Database"}, "values": {"mean_charges_e": {"Cs": 0.61, "Rb": 0.67, "K": 0.7, "As": -1.91}, "mean_basin_volumes_Å3": {"Cs": 43.0, "Rb": 32.7, "K": 27.1, "As": 57.7}}, "ground_state": {"method": "r²SCAN+rVV10", "program": "our DFT code", "energy_above_hull_meV_per_atom": 1, "magnetic_order": "none"}, "notes_on_the_results": {"notes": ["The remaining notes are on the crystal's structure and ground state.", "In r²SCAN+rVV10, a gap as narrow as this crystal's is often half the real one, or less."]}, "run_times": {"this_property": ["Our DFT code, r²SCAN+rVV10 single point with Bader charges (8 atoms, 196 k-points): 45 s on 4 vCPUs (Intel Xeon)."]}}